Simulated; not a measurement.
{"material": "amorphous Zr₆₅Al₃₅ oxynitride with 40% N", "family": "amorphous high-κ oxides", "design": {"base": "Zr", "second": "Al", "second_percent": 35, "third": null, "third_percent": 0, "fourth": null, "fourth_percent": 0, "nitrogen": 40}, "nominal_atomic_percent": {"Al": 13.88, "N": 24.13, "O": 36.2, "Zr": 25.79}, "method": "One cell of this glass, which learned potentials quenched from the melt and DFT then relaxed. One cell's values scatter about the glass's. Springs kept the hot anions from pairing. So fast a quench leaves more disorder than a real glass has, and the composition may really crystallise or unmix. VASP then calculated the cells in r²SCAN+rVV10 at one k-point, without spin. A cell counts as relaxed if no force is over 0.15 eV/Å. A learned potential proposes how the ions follow a strain or a field, and directions in which it slides are pinned. That can leave one cell's modulus a fifth too high. The moduli are Voigt's averages, an upper bound. Neighbours are counted within 1.32 times the cation's usual distance to its three nearest anions, and their means are over the cations. The mean bond length averages each kind of bond's median. The formation energy is from the elements' crystals and molecules, whose runs had their own cutoff and k-meshes, with no correction. The electrons' responses are plain r²SCAN's. The spectrum is of independent electrons on a finer mesh, with the empty bands raised by HSE06's shift. Tauc's line is fitted where α is 30,000 to 200,000 per cm, and no gap is given where it ends well below the cells' lowest transitions. The index is at 633 nm, from ε∞ in a finite field, with that spectrum's dispersion.", "check_against_measurements": {"summary": "Against measurements on dense films and bulk glasses of oxides and oxynitrides, this method's mean error, and its root-mean-square error in a change, were: density 1% low and 5% (45 cases); Young's modulus 18% low and 21% (29 cases); index 1% high and 3% (34 cases); dielectric constant κ 3% low and 37% (76 cases); Tauc gap 13% low and 23% (31 cases, and 1 with no value). Over amorphous materials of all sorts, they were 1% high and 2% for 50 bond lengths, and 1% high and 13% for 53 coordination numbers. No formation energy or thermal conductivity was compared.", "properties": {"density": {"bar": "met", "least_change_taken_as_resolved": "12%"}, "Young's modulus": {"bar": "missed, with an error in a change of 21% (23% among films), against a bar of 11% and 64% for predicting no change", "least_change_taken_as_resolved": "26%"}, "refractive index": {"bar": "missed, with an error in a change of 4.1% among films, against a bar of 3.5% and 19% for predicting no change", "least_change_taken_as_resolved": "7%"}, "dielectric constant κ": {"bar": "missed, with an error in a change of 37% (45% among films), against a bar of 15% and 90% for predicting no change", "least_change_taken_as_resolved": "57%"}, "Tauc gap": {"bar": "missed, with an error in a change of 23%, against a bar of 9% and 39% for predicting no change", "least_change_taken_as_resolved": "26%"}, "mean bond length": {"bar": "missed, with an error in a change of 2.7% among films, against a bar of 2% and 22% for predicting no change", "least_change_taken_as_resolved": "4%"}, "mean coordination number": {"bar": "missed, with an error in a change of 13% (15% among films), against a bar of 10% and 69% for predicting no change", "least_change_taken_as_resolved": "17%"}}}, "known_limit": "In the comparison with measurements, five of nine films with much La or Zr had a calculated κ of 1.6 to 1.8 times the measured one, though two of LaLuO₃ had a third too little. So a rise in κ that comes from adding either may not be real.", "atoms_in_the_cell": {"Al": 14, "N": 24, "O": 37, "Zr": 26}, "density_g_per_cm3": 4.863, "youngs_modulus_gpa": 142.075, "mean_coordination": 5.5, "mean_bond_length_angstrom": 2.074, "formation_energy_ev_per_atom": -2.668, "static_dielectric_constant": 20.991, "refractive_index": 2.327, "tauc_gap_ev": 3.492, "bulk_modulus_gpa": 115.178, "shear_modulus_gpa": 54.88, "electronic_dielectric_constant": 5.114, "hse06_gap_between_levels_at_gamma_ev": 3.761, "failures": [], "structure_from_the_learned_potential": {"cubic_cell_side_angstrom": 10.808, "positions_angstrom": {"Al": [[5.784, 9.927, 4.774], [7.556, 3.975, 2.908], [4.206, 0.808, 2.306], [0.963, 0.595, 6.615], [1.8, 10.234, 3.74], [4.77, 1.636, 10.652], [9.014, 10.639, 6.722], [8.403, 4.762, 5.653], [9.31, 6.611, 10.11], [7.944, 8.755, 1.117], [7.114, 1.935, 8.354], [4.832, 4.025, 3.051], [3.886, 7.593, 8.757], [10.192, 0.411, 1.632]], "N": [[2.271, 8.263, 7.987], [1.716, 3.806, 0.987], [6.04, 3.693, 4.416], [0.583, 4.07, 3.98], [4.55, 6.164, 7.608], [3.665, 2.691, 9.399], [4.965, 0.367, 6.077], [10.38, 7.566, 8.511], [6.581, 7.746, 1.851], [8.479, 5.297, 3.862], [2.49, 0.545, 7.895], [0.955, 2.321, 5.959], [0.15, 10.549, 10.771], [0.185, 2.504, 9.59], [6.144, 4.874, 2.0], [7.105, 5.795, 6.455], [1.511, 4.889, 7.775], [8.537, 10.18, 2.218], [0.106, 1.97, 2.442], [2.251, 8.756, 2.815], [8.374, 2.982, 9.181], [7.968, 0.315, 8.144], [10.052, 5.742, 6.145], [10.56, 5.212, 10.408]], "O": [[3.267, 4.222, 4.01], [5.026, 6.356, 4.345], [1.757, 6.526, 5.13], [8.594, 2.996, 5.687], [9.324, 8.956, 6.172], [8.998, 1.472, 0.658], [8.676, 4.033, 1.44], [5.555, 4.806, 9.785], [7.059, 8.631, 4.475], [7.843, 2.168, 3.213], [10.58, 10.745, 7.849], [7.509, 6.197, 10.572], [5.351, 7.632, 9.867], [9.404, 7.891, 0.564], [5.318, 0.266, 1.019], [0.867, 6.454, 2.332], [10.066, 0.445, 5.336], [7.375, 8.137, 8.192], [5.61, 1.018, 9.064], [7.406, 9.922, 10.689], [9.815, 7.874, 3.51], [3.755, 3.633, 6.699], [4.217, 2.608, 2.208], [4.234, 8.857, 4.86], [1.297, 7.887, 0.063], [0.139, 10.21, 3.021], [6.217, 2.695, 7.045], [7.646, 0.042, 5.339], [4.699, 9.154, 8.122], [3.138, 6.216, 9.921], [2.735, 0.82, 3.284], [3.576, 6.324, 1.836], [8.629, 5.666, 8.576], [1.698, 10.163, 5.511], [5.704, 0.442, 3.476], [6.326, 2.404, 0.397], [3.115, 0.978, 0.548]], "Zr": [[2.013, 1.471, 9.796], [5.276, 5.024, 5.884], [4.244, 1.738, 7.479], [1.754, 5.81, 0.581], [0.404, 8.43, 1.835], [10.489, 5.926, 4.027], [7.343, 4.057, 10.708], [3.452, 9.703, 6.61], [5.418, 6.454, 0.813], [6.475, 9.788, 8.965], [3.525, 4.632, 8.685], [6.894, 6.808, 3.604], [7.163, 0.832, 1.685], [0.754, 9.037, 9.285], [10.264, 4.265, 8.594], [3.136, 7.224, 3.662], [1.114, 6.76, 7.115], [6.469, 6.27, 8.596], [8.861, 7.255, 7.065], [1.861, 4.064, 5.695], [10.206, 2.386, 4.452], [2.066, 2.856, 2.717], [6.637, 1.876, 5.124], [9.06, 9.667, 4.147], [10.469, 3.283, 0.756], [9.548, 0.949, 9.545]]}}, "structure_relaxed_by_dft": {"cubic_cell_side_angstrom": 10.789, "positions_angstrom": {"Al": [[5.796, 9.919, 4.774], [7.534, 3.957, 2.922], [4.197, 0.795, 2.296], [0.952, 0.586, 6.605], [1.798, 10.222, 3.738], [4.767, 1.639, 10.652], [8.997, 10.619, 6.707], [8.401, 4.752, 5.669], [9.3, 6.604, 10.079], [7.928, 8.744, 1.09], [7.09, 1.962, 8.347], [4.817, 4.03, 3.024], [3.871, 7.574, 8.742], [10.183, 0.404, 1.621]], "N": [[2.256, 8.246, 7.982], [1.715, 3.781, 0.97], [6.025, 3.674, 4.385], [0.568, 4.059, 3.966], [4.536, 6.145, 7.585], [3.66, 2.671, 9.4], [4.977, 0.363, 6.096], [10.339, 7.546, 8.512], [6.564, 7.758, 1.855], [8.464, 5.273, 3.876], [2.476, 0.54, 7.885], [0.966, 2.296, 5.918], [0.163, 10.543, 10.745], [0.175, 2.489, 9.555], [6.144, 4.885, 1.995], [7.09, 5.796, 6.433], [1.505, 4.873, 7.761], [8.532, 10.151, 2.196], [0.122, 1.955, 2.437], [2.248, 8.743, 2.803], [8.37, 2.969, 9.194], [7.94, 0.345, 8.097], [10.044, 5.725, 6.146], [10.54, 5.194, 10.387]], "O": [[3.258, 4.214, 3.999], [5.023, 6.339, 4.329], [1.754, 6.521, 5.122], [8.574, 2.993, 5.711], [9.321, 8.94, 6.152], [9.0, 1.473, 0.674], [8.657, 4.026, 1.454], [5.551, 4.795, 9.764], [7.056, 8.608, 4.469], [7.88, 2.164, 3.237], [10.553, 10.715, 7.837], [7.493, 6.214, 10.549], [5.337, 7.627, 9.847], [9.392, 7.879, 0.557], [5.33, 0.254, 1.015], [0.877, 6.44, 2.336], [10.04, 0.451, 5.33], [7.346, 8.139, 8.142], [5.605, 1.027, 9.058], [7.43, 9.908, 10.631], [9.779, 7.847, 3.484], [3.725, 3.62, 6.697], [4.216, 2.604, 2.177], [4.238, 8.852, 4.839], [1.286, 7.866, 0.068], [0.141, 10.196, 3.016], [6.183, 2.736, 7.049], [7.623, 0.032, 5.313], [4.671, 9.134, 8.112], [3.13, 6.205, 9.904], [2.745, 0.821, 3.3], [3.568, 6.304, 1.83], [8.593, 5.642, 8.554], [1.685, 10.135, 5.505], [5.701, 0.449, 3.472], [6.326, 2.409, 0.403], [3.12, 0.943, 0.566]], "Zr": [[1.998, 1.457, 9.798], [5.262, 5.012, 5.875], [4.224, 1.729, 7.484], [1.749, 5.799, 0.586], [0.395, 8.412, 1.836], [10.464, 5.914, 4.013], [7.326, 4.071, 10.693], [3.45, 9.684, 6.581], [5.416, 6.465, 0.81], [6.447, 9.791, 8.928], [3.512, 4.618, 8.68], [6.896, 6.787, 3.597], [7.158, 0.838, 1.703], [0.747, 9.025, 9.274], [10.253, 4.25, 8.58], [3.13, 7.205, 3.649], [1.107, 6.746, 7.099], [6.465, 6.272, 8.57], [8.836, 7.244, 7.042], [1.845, 4.047, 5.681], [10.173, 2.378, 4.426], [2.066, 2.842, 2.705], [6.639, 1.888, 5.148], [9.049, 9.65, 4.137], [10.433, 3.272, 0.758], [9.507, 0.944, 9.521]]}}, "run_times": ["melt and quench on the learned potential PET-MAD-S 1.6 (with VASP's single points, to correct its pressure), 6 runs (96 to 101 atoms): 6,327 to 14,544 s each on 4 vCPUs (AMD EPYC).", "r²SCAN+rVV10 relaxation in VASP, 6 runs (96 to 101 atoms): 320 to 496 s each on 16 vCPUs (AMD EPYC, Intel Xeon).", "r²SCAN response to a field in VASP, 4 runs (98 to 101 atoms): 1,684 to 3,033 s each on 16 vCPUs (AMD EPYC).", "r²SCAN+rVV10 force constants in VASP, 4 runs (98 to 101 atoms): 504 to 937 s each on 16 vCPUs (AMD EPYC).", "r²SCAN+rVV10 elastic constants in VASP, 6 runs (96 to 101 atoms): 795 to 1,152 s each on 16 vCPUs (AMD EPYC).", "HSE06 levels in VASP, 4 runs (98 to 101 atoms): 266 to 439 s each on 16 vCPUs (AMD EPYC).", "r²SCAN optical spectrum in VASP, 4 runs (98 to 101 atoms): 682 to 1,261 s each on 16 vCPUs (AMD EPYC)."]}